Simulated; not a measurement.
{"formula": "Mg2FePd9", "space_group": "P4/mmm", "property": "magnetic moments under pressure", "method": {"name": "r²SCAN, from cells of slightly less and more volume with the shape and atoms relaxed, at 0 K", "program": "dft", "known_error": "In our tests of r²SCAN on three strongly magnetic metals, the net moment's fall with pressure was within 12% of the measured one in two of them, but three times too small in YFe₂, and in 29 crystals whose d ln m/d ln V was 1 or more, another meta-GGA found no magnetic order in half, and typically differed by a factor of two in the rest."}, "notes": ["The remaining notes are on the crystal's structure and ground state.", "r²SCAN puts the magnetic metals Cr, Fe and Co too low in energy beside many of their compounds, so one that has been made can seem unstable, most of all where that element is among its competing phases.", "r²SCAN can give a metal moments that are too large, or that the real one lacks, and can choose the wrong order."], "caution": "The crystal's structure or ground state is in some doubt; see the notes after the results.", "structure": {"cell": {"a": 3.912, "c": 11.696}, "sites": [["Mg", "2g", 0, 0, 0.3317], ["Fe", "1a", 0, 0, 0], ["Pd", "1c", 0.5, 0.5, 0], ["Pd", "2e", 0, 0.5, 0.5], ["Pd", "2h", 0.5, 0.5, 0.3293], ["Pd", "4i", 0, 0.5, 0.1595]], "relaxed_in": "r²SCAN", "starting_structure": "a calculated one from the Alexandria database"}, "values": {"log_moment_slope_with_log_volume": 0.43, "hydrostatic_bulk_modulus_GPa": 154}, "ground_state": {"method": "r²SCAN", "program": "dft", "energy_above_hull_meV_per_atom": 11, "magnetic_order": "ferromagnetic", "kind_of_order_is_decided_in_this_method": false}, "notes_on_the_results": {"notes": ["With 2% less and more volume (steps of 0.02 in ln V), and the shape and atoms relaxed, in the same magnetic order, the pressure changes by +3.23 and −2.91 GPa, which is a bulk modulus of 154 GPa. Each 1% of volume changes a by 0.33% and c by 0.34%.", "The integral of the spin density's size, which is 0.47 μB per atom, changes by −0.91% when squeezed and by +0.79% when stretched, so d ln m/d ln V is 0.43. The net moment changes by −0.045 and +0.041 μB per formula unit.", "The remaining notes are on the crystal's structure and ground state.", "The magnetic order is undecided, since the lowest states are too close to rank with confidence."]}, "run_times": {"this_property": ["r²SCAN relaxation in a fixed cell, 7 runs (12 atoms, 486 k-points, spin-polarised): from 13 s (1 step) to 30 s (3 steps) on 16 vCPUs (AMD EPYC), summing to 2.7 min."]}}